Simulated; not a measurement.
{"material": "A free film of anatase (I4₁/amd) TiO2 with (101) faces, 6 layers of cations thick, in a 2×1 cell, at its crystal's own lattice, bare, doped with 1 × (1 Ge for Ti) in the cell", "series": ["A free film of TiO2, 6 layers of cations thick, with 4 in each, at its crystal's own lattice, doped with 1 × (1 Ge for Ti) in the cell. What changes is the phase and its face.", "A free film of anatase (I4₁/amd) TiO2 with (101) faces, 6 layers of cations thick, in a 2×1 cell, at its crystal's own lattice, bare, doped with 1 × (a dopant's neutral group) in the cell. What changes is the dopant."], "method": "Plane-wave PAW DFT in VASP 6.6.1, with static nuclei and a 600 eV cutoff, on a neutral periodic film of Ti23GeO48 with 14 Å of vacuum and a dipole correction. It was cut from the crystal's r²SCAN+rVV10 structure (indexed on a cell of 3.775, 3.775 and 9.530 Å at 90.0°, 90.0° and 90.0°), with a face of 7.549 × 5.462 Å at 69.8°. Energies are on a 1×3 k-mesh that is shifted off Γ. Levels are on a 2×2 one with Γ, which can miss a band's edge, and so are HSE06's energies, as differences from r²SCAN+rVV10's. One-shot HSE06 is HSE06's energy and levels on r²SCAN+rVV10's orbitals, without self-consistency. There is no vibrational energy, substrate or electrode. The cell has 24 cation sites, 4 in each layer, so the dopants aren't dilute. At each depth the learned potential PET-MAD, with an electrostatic term of ours, searched their sites and surroundings, from the undoped film's r²SCAN+rVV10 structure. The dopants stay in the named layers of cations, or for an anion beside them, and anything that only balances their charge may lie about a layer further. The middle is only 2 layers under a face's, so it isn't the bulk. It is both central layers, which dopants may share, so the sign of the vacuum's step there can depend on which the search took. r²SCAN+rVV10 relaxed the lowest few, with every atom free and steps from PET-MAD, and the other functionals' values are single points on the lowest that keeps the phase, or failing that the lowest. For the solution energy the undoped film takes up 1 cation of rutile GeO2 and gives off 1 cation of rutile TiO2. By our own mark, a doped film keeps its phase if the bonds of the half of its cations that lie furthest from the dopants are, as vectors, within 0.16 Å of the undoped film's on average.", "known_errors": ["r²SCAN+rVV10's segregation energies, against 4 estimated from annealed surfaces (Y in ZrO2 and Al2O3, Ca in MgO and Mg in Al2O3): 143% off on average (our mark is 50%), and 3 are too large in size; 4 of 4 have the right sign. This missed our marks. Their trends across dopants, and the solution energies, are unchecked.", "The crystals' ionisation energies in HSE06, one-shot or self-consistent, against 9 from photoemission on oxides and GaN: 7% off on average (our mark is 10%), and 3 are too large in size; the changes between them are 71% off (mark 50%), and 24 of 27 go the right way. This missed our marks.", "A search with twice the effort, from another seed, found a lower form, by over 0.05 eV a cell, in 3 of 35 of the dopants' depths that keep their phase. The largest gain was 1.05 eV a cell, or 70% of their mean solution energy.", "In PBEsol, Quantum ESPRESSO's energies for each area differ from VASP's by 1.1% on average, in 82 of our bare films.", "On average over the 83 of our bare TiO2 films that had both, one-shot HSE06 differs from self-consistent HSE06 by 1.2% in the energy for each area, -0.04 eV (-0.4%) in the ionisation energy and +0.40 eV (+10.1%) in the gap.", "All these functionals put the anatase, brookite and α-PbO₂-type crystals under rutile, but calorimetry has the first two 27 and 7 meV per cation over it (Ranade et al., 2002), so comparisons of TiO2's phases are biased against rutile.", "A dopant's own empty level may be further off. One-shot gaps are wider than self-consistent ones by 10% in TiO2, 32% in CeO2, and within 5% of them in our other compounds that had both.", "A doped film often has several nearly tied forms, and which is lowest can change the vacuum's step by 1 eV, or as much as its whole size."], "thickness_at_the_crystal's_density_nm": 2.11, "segregation_energy_eV_per_Ge": {"about": "The film's energy with the dopants there, over that with them in its middle.", "in the top layer": {"r²SCAN+rVV10": 0.096, "r²SCAN": 0.089, "PBEsol": 0.084, "LDA": 0.079, "one-shot HSE06": 0.054, "methods_agree_on_the_sign": "yes"}, "in the second layer": {"r²SCAN+rVV10": -0.028, "r²SCAN": -0.031, "PBEsol": -0.025, "LDA": -0.029, "one-shot HSE06": -0.032, "methods_agree_on_the_sign": "too close to tell"}}, "about_the_edges": "Against the vacuum beside each face. The film's own edges are its last filled and first empty levels, wherever in the film they lie.", "the_undoped_film's_own_edges_eV": {"r²SCAN+rVV10": {"top": {"ionisation_energy": 7.69, "electron_affinity": 5.09}, "bottom": {"ionisation_energy": 7.7, "electron_affinity": 5.1}, "gap": 2.6}, "one-shot HSE06": {"top": {"ionisation_energy": 8.38, "electron_affinity": 4.27}, "bottom": {"ionisation_energy": 8.39, "electron_affinity": 4.28}, "gap": 4.11}}, "about_the_sites": "Coordinations are Hoppe's effective ones, with their weighted bond lengths, and charges are Bader's.", "with_the_dopants": {"in the top layer": {"search": "PET-MAD relaxed 177 starts, of which 0 left the phase, and r²SCAN+rVV10 relaxed 1. Of PET-MAD's starts, 3 came from the forms that like dopants or hosts take.", "r²SCAN+rVV10_change_in_the_bonds_far_from_them_A": 0.0, "that_change_in_each_layer_from_the_top_A": [0.08, 0.03, 0.01, 0.0, 0.0, 0.0], "solution_energy_eV_per_Ge": {"r²SCAN+rVV10": 0.471, "r²SCAN": 0.443, "PBEsol": 0.411, "LDA": 0.451, "one-shot HSE06": 0.447, "methods_agree_on_the_sign": "yes"}, "change_from_the_undoped_film_in_the_top's_vacuum_over_the_bottom's_eV": {"r²SCAN+rVV10": 0.11, "r²SCAN": 0.11, "PBEsol": 0.1, "LDA": 0.1}, "the_film's_own_edges_eV": {"r²SCAN+rVV10": {"top": {"ionisation_energy": 7.81, "electron_affinity": 5.18}, "bottom": {"ionisation_energy": 7.71, "electron_affinity": 5.08}, "gap": 2.63}, "one-shot HSE06": {"top": {"ionisation_energy": 8.5, "electron_affinity": 4.37}, "bottom": {"ionisation_energy": 8.4, "electron_affinity": 4.26}, "gap": 4.14}}, "r²SCAN+rVV10_sites": [{"what": "Ge", "depth_under_the_top_layer_A": -0.24, "coordination": 4.9, "bond_A": 1.845, "bader_charge_e": 2.48}]}, "in the second layer": {"search": "PET-MAD relaxed 177 starts, of which 0 left the phase, and r²SCAN+rVV10 relaxed 2. Of PET-MAD's starts, 3 came from the forms that like dopants or hosts take. The others ended +0.13 eV from this one.", "r²SCAN+rVV10_change_in_the_bonds_far_from_them_A": 0.01, "that_change_in_each_layer_from_the_top_A": [0.03, 0.05, 0.03, 0.01, 0.01, 0.0], "solution_energy_eV_per_Ge": {"r²SCAN+rVV10": 0.346, "r²SCAN": 0.323, "PBEsol": 0.301, "LDA": 0.342, "one-shot HSE06": 0.362, "methods_agree_on_the_sign": "yes"}, "change_from_the_undoped_film_in_the_top's_vacuum_over_the_bottom's_eV": {"r²SCAN+rVV10": -0.02, "r²SCAN": -0.02, "PBEsol": -0.03, "LDA": -0.03}, "the_film's_own_edges_eV": {"r²SCAN+rVV10": {"top": {"ionisation_energy": 7.66, "electron_affinity": 5.01}, "bottom": {"ionisation_energy": 7.7, "electron_affinity": 5.04}, "gap": 2.66}, "one-shot HSE06": {"top": {"ionisation_energy": 8.36, "electron_affinity": 4.19}, "bottom": {"ionisation_energy": 8.4, "electron_affinity": 4.22}, "gap": 4.17}}, "r²SCAN+rVV10_sites": [{"what": "Ge", "depth_under_the_top_layer_A": 3.12, "coordination": 6.0, "bond_A": 1.888, "bader_charge_e": 2.58}]}, "in the middle": {"search": "PET-MAD relaxed 177 starts, of which 0 left the phase, and r²SCAN+rVV10 relaxed 1. Of PET-MAD's starts, 3 came from the forms that like dopants or hosts take.", "r²SCAN+rVV10_change_in_the_bonds_far_from_them_A": 0.01, "that_change_in_each_layer_from_the_top_A": [0.01, 0.03, 0.05, 0.03, 0.01, 0.01], "solution_energy_eV_per_Ge": {"r²SCAN+rVV10": 0.375, "r²SCAN": 0.353, "PBEsol": 0.327, "LDA": 0.372, "one-shot HSE06": 0.394, "methods_agree_on_the_sign": "yes"}, "change_from_the_undoped_film_in_the_top's_vacuum_over_the_bottom's_eV": {"r²SCAN+rVV10": -0.02, "r²SCAN": -0.02, "PBEsol": -0.02, "LDA": -0.02}, "the_film's_own_edges_eV": {"r²SCAN+rVV10": {"top": {"ionisation_energy": 7.67, "electron_affinity": 4.98}, "bottom": {"ionisation_energy": 7.69, "electron_affinity": 5.01}, "gap": 2.68}, "one-shot HSE06": {"top": {"ionisation_energy": 8.37, "electron_affinity": 4.15}, "bottom": {"ionisation_energy": 8.39, "electron_affinity": 4.18}, "gap": 4.21}}, "r²SCAN+rVV10_sites": [{"what": "Ge", "depth_under_the_top_layer_A": 6.59, "coordination": 6.0, "bond_A": 1.891, "bader_charge_e": 2.57}]}}, "r²SCAN+rVV10_structure_with_the_dopants_in_the_second_layer": {"cell_A": [[7.549, 0.0, 0.0], [1.887, 5.125, 0.0], [0.0, 0.0, 33.8]], "fractional_positions": {"O": "0.6792 0.2915 0.7930; 0.1773 0.2899 0.7907; 0.5300 0.8815 0.7731; 0.0310 0.8811 0.7717; 0.8508 0.5980 0.7511; 0.3524 0.5959 0.7508; 0.7078 0.1666 0.7229; 0.2119 0.1601 0.7203; 0.5997 0.6066 0.6906; 0.1034 0.5882 0.6895; 0.9565 0.1863 0.6636; 0.4515 0.1884 0.6634; 0.7764 0.8980 0.6476; 0.2737 0.9085 0.6472; 0.1381 0.4584 0.6205; 0.6315 0.4682 0.6202; 0.0281 0.8815 0.5872; 0.5313 0.8885 0.5865; 0.8863 0.4560 0.5602; 0.3867 0.4582 0.5596; 0.2089 0.1655 0.5441; 0.7092 0.1686 0.5434; 0.0652 0.7393 0.5173; 0.5662 0.7410 0.5168; 0.9600 0.1654 0.4834; 0.4587 0.1659 0.4830; 0.3165 0.7368 0.4566; 0.8164 0.7372 0.4566; 0.1387 0.4477 0.4400; 0.6390 0.4475 0.4400; 0.9955 0.0211 0.4135; 0.4955 0.0210 0.4132; 0.8887 0.4482 0.3799; 0.3888 0.4482 0.3797; 0.7452 0.0223 0.3529; 0.2452 0.0222 0.3529; 0.0681 0.7308 0.3367; 0.5681 0.7309 0.3366; 0.9233 0.3103 0.3093; 0.4232 0.3104 0.3092; 0.8138 0.7487 0.2771; 0.3136 0.7487 0.2771; 0.6722 0.3147 0.2485; 0.1722 0.3147 0.2485; 0.9931 0.0313 0.2263; 0.4931 0.0313 0.2263; 0.8460 0.6195 0.2070; 0.3461 0.6196 0.2070", "Ti": "0.7550 0.9810 0.7670; 0.2567 0.9784 0.7652; 0.6209 0.5219 0.7512; 0.1192 0.5242 0.7494; 0.6833 0.2688 0.6660; 0.5472 0.8232 0.6441; 0.0442 0.8200 0.6439; 0.1185 0.5262 0.5644; 0.6178 0.5344 0.5631; 0.9774 0.0911 0.5400; 0.4774 0.0965 0.5400; 0.0482 0.8094 0.4603; 0.5483 0.8109 0.4597; 0.9079 0.3712 0.4368; 0.4075 0.3728 0.4367; 0.9771 0.0944 0.3556; 0.4772 0.0947 0.3554; 0.8380 0.6512 0.3342; 0.3378 0.6520 0.3342; 0.9036 0.3895 0.2489; 0.4036 0.3895 0.2488; 0.7681 0.9314 0.2326; 0.2680 0.9315 0.2326", "Ge": "0.1868 0.2557 0.6659"}}, "run_times": ["a crystal's r²SCAN+rVV10 relaxation in VASP, with steps from PET-MAD, 3 runs (6 atoms): 218 to 370 s each on 8 vCPUs (AMD EPYC, Intel Xeon).", "a search of the faces with the learned potential PET-MAD, 4 runs (36 to 72 atoms): 168 to 471 s each on 16 vCPUs (AMD EPYC, Intel Xeon).", "a film's r²SCAN+rVV10 relaxation in VASP, with steps from PET-MAD (36 atoms): 1,035 s on 16 vCPUs (AMD EPYC).", "a film's r²SCAN+rVV10 relaxation in VASP, with steps from PET-MAD, 7 runs (72 atoms): 1,272 to 2,759 s each on 32 vCPUs (AMD EPYC).", "a search of the dopants' sites with the learned potential PET-MAD, 6 runs (72 atoms): 104 to 203 s each on 32 vCPUs (AMD EPYC, Intel Xeon).", "a search of the dopants' sites with the learned potential PET-MAD, 3 runs (72 atoms): 59 to 81 s each on 8 vCPUs (AMD EPYC).", "a film's single points in VASP, in r²SCAN+rVV10, r²SCAN, PBEsol and the LDA, with Bader's charges by critic2, 4 runs (72 atoms): 1,865 to 2,196 s each on 32 vCPUs (AMD EPYC).", "a film's one-shot HSE06 single point in VASP, after one in r²SCAN+rVV10, 4 runs (72 atoms): 1,336 to 2,909 s each on 32 vCPUs (AMD EPYC, Intel Xeon).", "a crystal's single points in VASP, in r²SCAN+rVV10, r²SCAN, PBEsol and the LDA, with Bader's charges by critic2, 3 runs (6 to 12 atoms): 170 to 253 s each on 8 vCPUs (AMD EPYC).", "a crystal's one-shot HSE06 single point in VASP, after one in r²SCAN+rVV10, 3 runs (6 to 12 atoms): 230 to 351 s each on 8 vCPUs (AMD EPYC, Intel Xeon)."]}